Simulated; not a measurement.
{"formula": "Ga2Te3", "space_group": "I4_1md", "property": "Raman spectrum", "method": {"name": "harmonic modes at Γ, from force constants by displacements in r²SCAN+rVV10, and Born charges and Raman tensors by perturbation theory in r²SCAN, with Placzek's formula for a powder's areas at 532 nm and 300 K, off resonance", "program": "The DFT code, with our own scripts for the modes, their symmetries and their areas", "known_error": "In our tests on 40 insulators, half of 110 measured Raman lines were met within 1.4%, and nine in ten within 7%; the line of largest area was the one that is measured strongest in 8 of 10 crystals (whose spectra we took from memory), and no efficiency was set against a measured one."}, "notes": ["Strongest means of largest area. Widths aren't calculated, and a narrow line may stand taller.", "Only a few kinds of bond are examined in naming a mode's motion, so it may also stretch others.", "Polar modes are given at their transverse frequencies, with only the Raman area that is scattered within about 15 cm⁻¹ of those. Their longitudinal and oblique waves scatter at other frequencies, and are left out of the lines, the total and the shares.", "Stability away from Γ wasn't calculated.", "The values leave out spin–orbit coupling.", "The remaining notes are on the crystal's structure and ground state.", "The gap in r²SCAN+rVV10 is typically 20 to 30% too narrow, by our tests.", "With spin–orbit coupling a gap in r²SCAN+rVV10 is usually too narrow, so it needn't be nearer the real one than the gap without."], "caution": "Some of these results are doubtful; see the notes after them.", "structure": {"cell": {"a": 7.691, "c": 11.708}, "sites": [["Ga", "8b", 0, 0.2319, 0], ["Te", "4a", 0, 0, 0.6173], ["Te", "8b", 0, 0.2449, 0.2236]], "relaxed_in": "r²SCAN+rVV10", "starting_structure": "a calculated one from the Alexandria database"}, "values": {"lines_allowed_by_symmetry": 18, "strongest_line_cm-1": 132, "strongest_line_percent_of_area": 73, "strongest_line_efficiency_1e-9_per_cm_per_sr": 7500, "total_efficiency_1e-9_per_cm_per_sr": 10000, "lines": [{"frequency_cm-1": 35, "symmetry": "E", "area_percent_of_strongest": null, "kinetic_energy_and_motion": "Te 94%"}, {"frequency_cm-1": 39, "symmetry": "B2", "area_percent_of_strongest": null, "kinetic_energy_and_motion": "Te 70%, Ga 30%"}, {"frequency_cm-1": 49, "symmetry": "E", "area_percent_of_strongest": null, "kinetic_energy_and_motion": "Te 65%, Ga 35%"}, {"frequency_cm-1": 57, "symmetry": "B1", "area_percent_of_strongest": "<1", "kinetic_energy_and_motion": "Te 79%, Ga 21%"}, {"frequency_cm-1": 58, "symmetry": "E", "area_percent_of_strongest": "<1", "kinetic_energy_and_motion": "Te 78%, Ga 22%"}, {"frequency_cm-1": 93, "symmetry": "A1", "area_percent_of_strongest": 7, "kinetic_energy_and_motion": "Te 73%, Ga 27%"}, {"frequency_cm-1": 121, "symmetry": "B1", "area_percent_of_strongest": 3, "kinetic_energy_and_motion": "Te 88%"}, {"frequency_cm-1": 132, "symmetry": "A1", "area_percent_of_strongest": 100, "kinetic_energy_and_motion": "Te 95%"}, {"frequency_cm-1": 136, "symmetry": "E", "area_percent_of_strongest": 2, "kinetic_energy_and_motion": "Te 95%"}, {"frequency_cm-1": 152, "symmetry": "B1", "area_percent_of_strongest": 4, "kinetic_energy_and_motion": "Te 93%"}, {"frequency_cm-1": 159, "symmetry": "B2", "area_percent_of_strongest": 1, "kinetic_energy_and_motion": "Ga 70%, Te 30%; stretches Ga–Te"}, {"frequency_cm-1": 174, "symmetry": "E", "area_percent_of_strongest": 3, "kinetic_energy_and_motion": "Ga 63%, Te 37%; stretches Ga–Te"}, {"frequency_cm-1": 188, "symmetry": "A1", "area_percent_of_strongest": 5, "kinetic_energy_and_motion": "Ga 60%, Te 40%; stretches Ga–Te"}, {"frequency_cm-1": 198, "symmetry": "E", "area_percent_of_strongest": 2, "kinetic_energy_and_motion": "Ga 68%, Te 32%; stretches Ga–Te"}, {"frequency_cm-1": 211, "symmetry": "B1", "area_percent_of_strongest": 5, "kinetic_energy_and_motion": "Ga 85%; stretches Ga–Te"}, {"frequency_cm-1": 230, "symmetry": "E", "area_percent_of_strongest": "<1", "kinetic_energy_and_motion": "Ga 74%, Te 26%; stretches Ga–Te"}, {"frequency_cm-1": 239, "symmetry": "B1", "area_percent_of_strongest": 1, "kinetic_energy_and_motion": "Ga 75%, Te 25%; stretches Ga–Te"}, {"frequency_cm-1": 257, "symmetry": "A1", "area_percent_of_strongest": 4, "kinetic_energy_and_motion": "Ga 82%, Te 18%; stretches Ga–Te"}], "optical_modes_by_where_symmetry_allows_them": {"Raman": "5B1 + 2B2", "Raman and infrared": "4A1 + 7E", "neither Raman nor infrared": "2A2"}, "mean_electronic_permittivity": 7.23}, "ground_state": {"method": "r²SCAN+rVV10", "program": "dft", "energy_above_hull_meV_per_atom": 32, "magnetic_order": "none"}, "notes_on_the_results": {"notes": ["Its lines under 50 cm⁻¹ aren't counted among the strongest, in the shares or in the efficiencies. They lie close to the laser's own line, and their areas go nearly as the inverse square of an unsure frequency. As calculated, and in percent of the strongest line above 50 cm⁻¹, those areas are 4 at 35, 1 at 39 and under 1 at 49 cm⁻¹.", "In the vibration at 132 cm⁻¹, with the largest move of an atom taken as 0.1 Å, the first-order changes of length include +0.03 to +0.08 Å for Ga–Te (2.58 to 2.67 Å long, and changing most at 2.58).", "For the three strongest lines above 50 cm⁻¹, the sites with at least 15% of the kinetic energy are: Te2 (64%) and Te1 (31%) in the A1 line at 132 cm⁻¹; Te1 (37%), Te2 (36%) and Ga (27%) in the A1 line at 93 cm⁻¹; Ga (60%) and Te2 (40%) in the A1 line at 188 cm⁻¹. An element's sites are numbered in the structure's order.", "With a least direct gap of only 1.40 eV in r²SCAN+rVV10, the Raman strengths are rough, and in our test a gap of 1.2 eV gave ZnO the wrong strongest line. They grow fast as a gap narrows, so any error in the gap shows in them, and a laser of 2.33 eV that is near the real gap, or above it, gives other strengths, by resonance.", "The remaining notes are on the crystal's structure and ground state.", "The crystal lies 32 meV per atom above another structure of this formula, one from the Materials Project in space group Cc."]}, "run_times": {"this_property": ["r²SCAN+rVV10 finite-difference Γ-point phonons with their ground state (10 atoms, 75 k-points): 55 s on 16 vCPUs (AMD EPYC).", "r²SCAN DFPT permittivity and Born charges with their ground state (10 atoms, 75 k-points, 6×6×6 k-mesh for the density and further k-points of its own for the field's response): 45 s on 16 vCPUs (AMD EPYC).", "r²SCAN DFPT Raman tensors and χ⁽²⁾ with their ground state (10 atoms, 3×3×3 k-mesh, 7×7×7 k-mesh for the density and further k-points of its own for the field's response): 10 min on 16 vCPUs (Intel Xeon).", "Together these used 3.1 vCPU-hours."]}}